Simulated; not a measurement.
{"formula": "HgGa2Se4", "space_group": "I-4", "property": "phonon spectrum", "method": {"name": "harmonic phonons by finite displacements in r²SCAN+rVV10", "program": "The DFT code for the forces and phonopy 4.13 for the interpolation, with our own scripts for the force constants and sums", "known_error": "In our tests of r²SCAN on insulators without moments, the highest optical frequency at Γ, without any longitudinal shift, was typically 1.3% from the measured one (91 crystals) and the entropy at 298 K 1.2% (62), with nine in ten within about 6 and 4%, but one soft polar mode was 30% too low."}, "notes": ["The force constants are from frozen waves at 4 distinct wavevectors, on a superlattice that is at least 11 Å across.", "The LO–TO splitting is from Born charges and ε∞ found by perturbation theory with r²SCAN.", "The optical frequencies at Γ are without the shift of the longitudinal modes.", "The sums over the modes are given whether or not the crystal survives to each temperature, and leave out anharmonicity and thermal expansion.", "An instability between the calculated wavevectors could be missed, as could a weak one to a uniform strain.", "The Debye temperature is that of a Debye spectrum with the same mean frequency, and can lie far from the usual one, which rests on the sound waves.", "The dispersion's lines are in the reciprocal axes of the conventional cell, and run from Γ up to the wave that doubles the primitive cell. A point with * is interpolated, which is least sure for the lowest branches, and can make a real mode imaginary. At ζ = 0 the longitudinal modes have their shift for that direction.", "Wavevectors q are in the reciprocal axes of the conventional cell.", "The values leave out spin–orbit coupling.", "The remaining notes are on the crystal's structure and ground state.", "The gap in r²SCAN+rVV10 is typically 20 to 30% too narrow, by our tests.", "With spin–orbit coupling a gap in r²SCAN+rVV10 is usually too narrow, so it needn't be nearer the real one than the gap without."], "structure": {"cell": {"a": 5.756, "c": 10.782}, "sites": [["Hg", "2a", 0, 0, 0], ["Ga", "2b", 0, 0, 0.5], ["Ga", "2c", 0, 0.5, 0.25], ["Se", "8g", 0.2227, 0.24, 0.64]], "relaxed_in": "r²SCAN+rVV10", "starting_structure": "a calculated one from the Materials Project"}, "values": {"has_imaginary_modes": false, "highest_frequency_cm-1": 274, "optical_frequencies_at_gamma_cm-1": [49, 49, 52, 100, 100, 119, 140, 156, 156, 174, 181, 203, 212, 234, 234, 248, 248, 261], "highest_longitudinal_frequency_at_gamma_cm-1": 274, "frequencies_at_zone_boundary_cm-1": {"q = (1/2, 0, 1/2)": [32, 43, 48, 53, 64, 78, 89, 95, 115, 144, 148, 153, 172, 183, 196, 215, 241, 245, 253, 257, 262], "q = (1/2, 1/2, 0)": [34, 35, 38, 55, 65, 66, 80, 93, 126, 147, 150, 154, 171, 187, 199, 218, 234, 244, 248, 255, 267], "q = (0, 0, 1)": [34, 34, 41, 67, 67, 85, 86, 86, 101, 138, 154, 154, 166, 184, 201, 234, 235, 235, 257, 257, 270]}, "dispersion_cm-1": {"(ζ, 0, 0)": {"ζ = 0": [0, 0, 0, 49, 52, 53, 100, 100, 119, 140, 156, 163, 174, 181, 203, 213, 234, 243, 248, 261, 267], "ζ = 1/4*": [24, 30, 40, 48, 57, 58, 92, 98, 120, 139, 150, 161, 175, 182, 200, 212, 238, 244, 251, 258, 266], "ζ = 1/2*": [33, 44, 48, 54, 64, 77, 84, 95, 117, 144, 145, 156, 173, 183, 195, 216, 241, 246, 253, 255, 263], "ζ = 3/4*": [39, 40, 43, 63, 64, 81, 87, 91, 108, 142, 151, 155, 167, 185, 196, 226, 237, 243, 255, 259, 263], "ζ = 1": [34, 34, 41, 67, 67, 85, 86, 86, 101, 138, 154, 154, 166, 184, 201, 234, 235, 235, 257, 257, 270]}, "(ζ, ζ, 0)": {"ζ = 0": [0, 0, 0, 49, 52, 53, 100, 100, 119, 140, 156, 163, 174, 181, 203, 213, 234, 243, 248, 261, 267], "ζ = 1/8*": [19, 23, 31, 49, 53, 55, 96, 98, 121, 139, 155, 158, 177, 181, 202, 212, 235, 244, 249, 260, 266], "ζ = 1/4*": [32, 36, 44, 52, 59, 61, 88, 92, 122, 140, 151, 154, 179, 182, 201, 213, 236, 245, 252, 257, 263], "ζ = 3/8*": [35, 38, 41, 56, 63, 67, 82, 91, 124, 145, 150, 153, 175, 185, 199, 216, 235, 244, 251, 255, 265], "ζ = 1/2": [34, 35, 38, 55, 65, 66, 80, 93, 126, 147, 150, 154, 171, 187, 199, 218, 234, 244, 248, 255, 267]}, "(0, 0, ζ)": {"ζ = 0": [0, 0, 0, 49, 49, 54, 100, 100, 123, 140, 156, 156, 181, 183, 203, 228, 234, 234, 248, 248, 274], "ζ = 1/4*": [16, 16, 25, 50, 50, 54, 98, 98, 120, 141, 156, 156, 178, 183, 204, 229, 235, 235, 249, 249, 273], "ζ = 1/2*": [27, 27, 40, 55, 55, 62, 94, 94, 113, 141, 155, 155, 172, 183, 204, 231, 235, 235, 252, 252, 272], "ζ = 3/4*": [33, 33, 42, 62, 62, 77, 89, 89, 105, 139, 154, 154, 167, 184, 202, 233, 235, 235, 256, 256, 270], "ζ = 1": [34, 34, 41, 67, 67, 85, 86, 86, 101, 138, 154, 154, 166, 184, 201, 234, 235, 235, 257, 257, 270]}}, "density_of_states": {"bin_width_cm-1": 20, "percent_of_modes": [0, 8, 12, 8, 10, 3, 3, 14, 5, 9, 4, 6, 15, 5]}, "mean_frequency_cm-1": 146, "mean_frequency_by_element_cm-1": {"Hg": 63, "Ga": 176, "Se": 152}, "debye_temperature_of_the_mean_frequency_K": 281, "widest_gap_cm-1": 8, "branch_groups": [{"branches": 9, "range_cm-1": [0, 131], "kinetic_energy_percent": {"Se": 47, "Hg": 28, "Ga": 26}}, {"branches": 5, "range_cm-1": [138, 187], "kinetic_energy_percent": {"Se": 83}}, {"branches": 1, "range_cm-1": [194, 204], "kinetic_energy_percent": {"Se": 93}}, {"branches": 6, "range_cm-1": [212, 274], "kinetic_energy_percent": {"Ga": 55, "Se": 45}}], "zero_point_energy_meV_per_atom": 27.2, "vibrational_free_energy_meV_per_atom": {"50 K": 26, "100 K": 20, "200 K": -4, "298 K": -40, "600 K": -191, "1000 K": -452}, "vibrational_entropy_J_per_K_mol_atoms": {"50 K": 6.8, "100 K": 16.0, "200 K": 29.9, "298 K": 39.1, "600 K": 56.0, "1000 K": 68.7}, "isochoric_heat_capacity_J_per_K_mol_atoms": {"50 K": 9.6, "100 K": 17.1, "200 K": 22.3, "298 K": 23.7, "600 K": 24.6, "1000 K": 24.8}, "isochoric_specific_heat_at_298_K_J_per_g_K": 0.253, "mean_on_site_force_constant_N_per_m": {"Hg": 73, "Ga": 156, "Se": 129}, "rms_displacement_along_one_axis_at_298_K_Å": {"Hg": 0.141, "Ga": 0.108, "Se": 0.108}, "rms_displacement_along_one_axis_at_0_K_Å": {"Hg": 0.043, "Ga": 0.045, "Se": 0.044}, "rms_displacement_by_axis_at_298_K_Å": {"Hg": {"c": 0.149, "perpendicular to c": 0.137}, "Ga": {"c": 0.104, "perpendicular to c": 0.111}, "Se": {"c": 0.108, "perpendicular to c": 0.108}}}, "ground_state": {"method": "r²SCAN+rVV10", "program": "dft", "energy_above_hull_meV_per_atom": 0, "magnetic_order": "none"}, "notes_on_the_results": {"notes": ["The zone's boundary is listed only where a wave doubles the cell. The softest mode there has 63% of its kinetic energy on Hg, 27% on Se and 11% on Ga. Hg moves furthest."]}, "run_times": {"this_property": ["r²SCAN+rVV10 single point, 13 runs (7 atoms, 128 k-points): 13 to 28 s each on 4 vCPUs (AMD EPYC), summing to 4.8 min.", "r²SCAN+rVV10 single point, 38 runs (14 atoms, 64 k-points): 12 to 18 s each on 16 vCPUs (AMD EPYC), summing to 9.6 min.", "r²SCAN DFPT permittivity and Born charges with their ground state (7 atoms, 128 k-points, further k-points of its own for the field's response): 26 s on 16 vCPUs (AMD EPYC).", "phonopy, phonon spectrum and thermal properties from given force constants (7 atoms): 3 s on 4 vCPUs (AMD EPYC).", "phonopy, phonon density of states from given force constants (7 atoms): 2 s on 4 vCPUs (AMD EPYC).", "phonopy, phonon dispersion from given force constants (7 atoms): 2 s on 4 vCPUs (AMD EPYC).", "Together these used 3.0 vCPU-hours."]}}